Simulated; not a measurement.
{"formula": "TlCaLaBr6", "space_group": "P-31c", "property": "orbital make-up of the electronic states", "method": {"name": "r²SCAN+rVV10, with Löwdin's projections of the states", "program": "our DFT code", "known_error": "In our tests on 61 crystals, our DFT code and VASP agreed within 0.05 eV on a centre and 1 point on a share nine times in ten, but another choice of orbitals often changes a share by 10 to 60% of itself, and typically moves a centre by 0.1 eV, or by 0.3 for an early metal's d and 0.7 for a metal's p."}, "notes": ["Our DFT code projects the states on free atoms' orbitals, made orthogonal by Löwdin's method, and our own script averages over energy, so counts and shares are approximate.", "A shell's centre is the mean energy of the middle 80% of its filled states, over all its element's atoms, and its marks are the means around their 10% and 90% points. Its count includes its share of the bonds, so a formally empty shell has one too.", "Energies are from the valence-band top, and states are counted down to −12 eV, or −17 for Tl 6s, Tl 6p, La 5d and Br 4p. A shell may have gaps between its marks, so its centre is a mean and needn't be a level. Weight in a distant band can pull a mark far out, and the centre too.", "The shares of the highest filled and the lowest empty state are means over any states that are degenerate with them. Those within 0.3 eV can differ, since a flatter band nearby can outweigh that state.", "The rest of the states lies in shells that aren't named, such as most elements' outer s, or in no orbital, as between the atoms. Most metals' empty p shells aren't projected on, so their neighbours' counts and shares take in part of that weight.", "The empty d shell of Ca is projected on for the shares, and not for the counts.", "The d shells of Ca and La are wide enough to take in part of the neighbours' states, so their weight in the filled states can be too high.", "The f shell of La is empty in the free atom, so its count is mixed in from other states, and its weight in the filled states depends much on the projection.", "r²SCAN puts the empty f levels of La too low, so their share of the lowest empty states can be too high.", "These states are calculated without spin–orbit coupling, which would split Br 4p and Tl 6p.", "The remaining notes are on the crystal's structure and ground state.", "Without spin–orbit coupling, the gap in r²SCAN+rVV10 of a halide of Tl or Pb is typically about 10% too narrow.", "With spin–orbit coupling a gap in r²SCAN+rVV10 is usually too narrow, so it needn't be nearer the real one than the gap without."], "values": {"filled_shells": {"Tl 6s": {"electrons_per_atom": 2.0, "centre_eV": -3.28, "lower_mark_eV": -4.4, "upper_mark_eV": -0.4}, "Tl 6p": {"electrons_per_atom": 0.8, "centre_eV": null, "lower_mark_eV": null, "upper_mark_eV": -1.4}, "La 5d": {"electrons_per_atom": 1.6, "centre_eV": null, "lower_mark_eV": null, "upper_mark_eV": -1.3}, "La 4f": {"electrons_per_atom": 0.2, "centre_eV": -1.29, "lower_mark_eV": -2.0, "upper_mark_eV": -0.7}, "Br 4p": {"electrons_per_atom": 5.5, "centre_eV": -1.69, "lower_mark_eV": -2.6, "upper_mark_eV": -0.9}}, "shares_within_0.3_eV_of_the_valence_band_top_percent": {"Br 4p": 70, "Tl 6s": 26, "La 4f": 1, "La 5d": 1, "Ca 3d": 1, "the rest": 2}, "shares_within_0.3_eV_of_the_conduction_band_bottom_percent": {"La 4f": 96, "Br 4p": 1, "Ca 3d": 1, "La 5d": 1, "Tl 6p": 1, "the rest": 1}, "shares_of_the_highest_filled_state_percent": {"Br 4p": 71, "Tl 6s": 26, "La 4f": 1, "the rest": 1}, "shares_of_the_lowest_empty_state_percent": {"La 4f": 97, "Ca 3d": 1, "the rest": 1}}, "structure": {"cell": {"a": 7.561, "c": 13.561}, "sites": [["Tl", "2b", 0, 0, 0], ["Ca", "2c", "1/3", "2/3", 0.25], ["La", "2d", "2/3", "1/3", 0.25], ["Br", "12i", 0.006, 0.3712, 0.128]], "relaxed_in": "r²SCAN+rVV10", "starting_structure": "a calculated one from the Alexandria database"}, "ground_state": {"method": "r²SCAN+rVV10", "program": "our DFT code", "energy_above_hull_meV_per_atom": 67, "magnetic_order": "none"}, "notes_on_the_results": {"notes": ["Part of Tl 6p lies far down, among the s bands, which pull its lower mark down to −13.8 eV, and can pull its centre too, which comes out at −4.29 eV, so neither is given as a value.", "Part of La 5d lies far down, among the s bands, which pull its lower mark down to −13.3 eV, and can pull its centre too, which comes out at −3.21 eV, so neither is given as a value."]}, "run_times": {"this_property": ["Our DFT code, r²SCAN+rVV10 single point with density of states, 2 runs (18 atoms, 48 k-points, 324-point k-mesh for the density of states): 31 to 43 s each on 16 vCPUs (Intel Xeon).", "Of these, the runs added for the analysis of the shells (methods run: r²SCAN+rVV10) used 8.3 vCPU-minutes.", "Of these, the runs added for the analysis of the band edges (methods run: r²SCAN+rVV10) used 11 vCPU-minutes.", "A calculation may also rest on runs that weren't added for it."]}}